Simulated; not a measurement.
{"title": "SF₆ breaking its S–F bond, on bare Al(111)", "sort": "an etchant's dissociation", "process": "chemical etching, by neutral molecules or atoms in a vacuum, with no ions, light or solvent", "equation": "the surface + SF₆(g) → 3 F (each on 1 Al) + SF₃ (near the surface, with no covalent bond to it), where the SF₃ is held as a cation, with a Bader charge of +0.7", "notation": "A star marks an atom that is bound to the rest of the solid, a dot a dangling bond, and (g) one molecule or atom in the gas.", "surface": "bare Al(111).", "molecules": ["SF₆, sulfur hexafluoride"], "series": [{"series": "A molecule breaks one of its bonds on a bare surface (the surface: bare Al(111))", "what_changes": "the etchant", "here": "SF₆"}, {"series": "A molecule breaks one of its bonds on a bare surface (the etchant: SF₆)", "what_changes": "the surface and its site", "here": "bare Al(111)"}], "method": {"slab": "The slab was cut from the bulk crystal, with 4 atomic layers. The lowest 2 are held at the bulk's places. For this record DFT relaxed all but the 32 held atoms of the slab's 64 (Al₆₄), in a periodic cell of 11.28 by 11.28 Å at 120° (1.10 nm²) that is 27.5 Å high.", "dft": "Plane-wave PAW DFT, with a cutoff of 570 eV (around which the plane waves fade out), a 3×3 mesh of k-points centred on Γ, Gaussian smearing of 0.2 eV and a dipole correction. Each gas is one molecule in a box, at the same cutoff. Structures were converged on r²SCAN+rVV10's own forces, to 0.03 eV/Å unless a doubt says otherwise, by our optimiser, in which a learned potential only chooses the next point. Each energy is then a single point with a search for lower electronic states, magnetic ones included. The values in rev-vdW-DF2 and RPBE are such single points on r²SCAN+rVV10's structures, and not those methods' own minima or saddles. RPBE has no dispersion term, so can put a state that dispersion binds, as it does a large adsorbed molecule, far too high.", "search": "Paths were searched with the potential PET-MAD (PET-MAD-S 1.6, learned from r²SCAN without spin), with D3(BJ) added. From 2 choices of reacting atoms it relaxed 101 poses with the bonds half made, tried to climb from 7 of them to saddles, and drove the bonds from 10 other starts, and found 8 paths, repeats included. The choices were of these sorts: with only F drawn to Al; with F drawn to Al and S to Al. 4 of the lowest paths were then tried in DFT. The record gives one that runs downhill from the gas if there is one, and otherwise the lowest, preferring those without side reactions. Each saddle has a negative curvature in DFT, and was followed down on both sides. A lower path, or another reaction altogether, may exist. Any barrier between the gas and the path's start wasn't searched for in DFT. Beside those counts, a second search from 22 new starts, with another learned potential, offered DFT one further path. The path that is given came from it. The lowest product was sought from poses of the whole gas, and then by 1107 relaxations in another learned potential, with the fragments set down at random sites or as in like cases' products. DFT relaxed 9 of the forms that those searches gave, and 1 more, built by rule from this or like cases' products. The times that are listed leave out those searches' runs on the potentials.", "zero_point_terms": "They are harmonic, from the vibrations of 8 atoms at and around the reacting bonds, with all the others held.", "warnings": "The optimiser's points go through the program's interface for dynamics, which can warn of a trajectory's energy whenever the search jumps to an unrelated structure. A real change of electronic state at a given structure shows against its single point, and is then listed as a doubt."}, "known_errors": ["This sort of step hasn't been checked against measurements. Where 17 saddles from the same search were set against experiments, mostly for small molecules on silicon and metals, r²SCAN+rVV10's energy from the gas was off by 0.38 eV on average (70% of their mean size), and too low in 16. In a related check of 14 measured bonds of H, O, Cl and I atoms to metals, r²SCAN+rVV10 overbound by a mean 12% (28% in the four with a halogen), where RPBE erred by 5%.", "In a random 44 steps with a whole barrier, a harder search from another seed moved that by a mean 0.04 eV (3%), and lowered no highest saddle by over 0.05 eV, but in two it found only a barrier 0.3 or 0.5 eV (5 or 48%) higher. Of eight with a partial or stray path, it lowered one by 1.05 eV (75% of those barriers' mean). Of 11 with no barrier, it gave a saddle in one. ", "Energies are electronic ones, extrapolated to no smearing, with no zero-point, thermal or entropy terms and no spin–orbit coupling. They hold for this slab and coverage, and the slab's size wasn't varied for this case."], "doubts": ["Some of these results are doubtful; see the notes after them."], "reacting_bonds": {"mechanism_searched": "One S–F bond parts. The halves were drawn towards open atoms of the surface, but are free to end anywhere, or to part further.", "site_and_mechanism": "with only F drawn to Al", "bonds_to_break": ["F66–S65"], "pairs_that_the_search_drew_together": ["Al49–F66"]}, "outcome": "One saddle was found on the path. The lowest product found with the same fragments as the path's end is 3 F (each on 1 Al) + SF₃ (on 3 Al). DFT also met a lower product, in which more of the gas's bonds have parted, for a reaction energy of -14.21 eV in r²SCAN+rVV10. A separate search gave no usable product with just one of the gas's bonds parted.", "values": [{"quantity": "barrier", "definition": "The energy of the saddle less that of the path's start.", "eV": {"r²SCAN+rVV10": 0.31, "rev-vdW-DF2": -0.01, "RPBE": 0.13}, "agreement": "The slab's 2 methods with dispersion lie on both sides of zero, and span 0.32 eV, or 103% of r²SCAN+rVV10's value.", "zero_point_term_to_add_eV": {"r²SCAN+rVV10": -0.11}}, {"quantity": "saddle's energy from the gas", "definition": "The energy of the saddle less that of the reactants apart. It's negative where the saddle lies below the gas's level.", "eV": {"r²SCAN+rVV10": 0.12, "rev-vdW-DF2": -0.2, "RPBE": 0.2}, "agreement": "The slab's 2 methods with dispersion disagree on the sign, and span 0.32 eV, or 267% of r²SCAN+rVV10's value. RPBE, without dispersion, has the same sign as r²SCAN+rVV10.", "zero_point_term_to_add_eV": {"r²SCAN+rVV10": -0.11}}, {"quantity": "reverse barrier", "definition": "The energy of the saddle less that of the path's end.", "eV": {"r²SCAN+rVV10": 4.81, "rev-vdW-DF2": 4.88, "RPBE": 4.56}, "agreement": "The slab's 2 methods with dispersion span 0.07 eV, or 1% of r²SCAN+rVV10's value.", "zero_point_term_to_add_eV": {"r²SCAN+rVV10": 0.04}}, {"quantity": "largest rise", "definition": "Each method's own largest rise from one state to a later one, between the reactants and the products, among the states that it calculated. In r²SCAN+rVV10 it's from the path's start to the saddle.", "eV": {"r²SCAN+rVV10": 0.31, "rev-vdW-DF2": 0.0, "RPBE": 0.2}, "agreement": "The slab's 2 methods with dispersion span 0.31 eV, or 100% of r²SCAN+rVV10's value.", "zero_point_term_to_add_eV": {"r²SCAN+rVV10": -0.11}}, {"quantity": "adsorption energy", "definition": "The energy of the path's start less that of the reactants apart. It's negative where the gas binds, before it reacts. Only places near the reacting sites were searched.", "eV": {"r²SCAN+rVV10": -0.19, "rev-vdW-DF2": -0.18, "RPBE": 0.06}, "agreement": "The slab's 2 methods with dispersion agree on the sign, and span 0.01 eV, or 5% of r²SCAN+rVV10's value. RPBE, without dispersion, has the opposite sign to r²SCAN+rVV10.", "zero_point_term_to_add_eV": {"r²SCAN+rVV10": 0.0}}, {"quantity": "reaction energy", "definition": "The energy of the path's end less that of the reactants apart. It's negative where the step releases energy. The product is the minimum in which this path ends, and may not be the lowest.", "eV": {"r²SCAN+rVV10": -4.69, "rev-vdW-DF2": -5.08, "RPBE": -4.37}, "agreement": "The slab's 2 methods with dispersion agree on the sign, and span 0.39 eV, or 8% of r²SCAN+rVV10's value. RPBE, without dispersion, has the same sign as r²SCAN+rVV10.", "zero_point_term_to_add_eV": {"r²SCAN+rVV10": -0.15}}, {"quantity": "reaction energy to the lowest product found", "definition": "The energy of splitting into the same fragments, to the lowest product of a separate search over sites and conformers, which a learned potential proposed and DFT relaxed. No path to that product was calculated. This case's series take this value. In it S65 is bonded to F68, F71, F67, Al58, Al62 and Al63; F66 is bonded to Al55; F69 is bonded to Al64; F70 is bonded to Al52.", "eV": {"r²SCAN+rVV10": -5.35, "rev-vdW-DF2": -5.81, "RPBE": -5.04}, "agreement": "The slab's 2 methods with dispersion agree on the sign, and span 0.46 eV, or 9% of r²SCAN+rVV10's value. RPBE, without dispersion, has the same sign as r²SCAN+rVV10."}], "rate_constants": {"about": "log₁₀ of rates in s⁻¹ over one saddle at one site, by harmonic transition-state theory. Each takes its method's energies, and r²SCAN+rVV10's quantum vibrations of the atoms that the zero-point terms cover, with those under 50 cm⁻¹ raised to that. The spread is that of the methods with dispersion. It isn't the whole error, since tunnelling, other paths, anharmonic motion and the other atoms' entropy are left out. None is given where a barrier is too low for the theory, or from a molecule that the method binds by under 3kT. They haven't been checked against measurements, and aren't rates of growth or etching.", "tables": [{"of": "From the gas over the saddle. It's for a free site and an ideal gas at 1 Torr, and holds while adsorbed molecules mostly desorb again. None is given where they would mostly fill the site.", "rates": [{"celsius": 25, "log10_per_second": {"r²SCAN+rVV10": 1.9, "rev-vdW-DF2": null, "RPBE": 0.6}}, {"celsius": 250, "log10_per_second": {"r²SCAN+rVV10": 2.8, "rev-vdW-DF2": null, "RPBE": 2.0}}, {"celsius": 600, "log10_per_second": {"r²SCAN+rVV10": 3.5, "rev-vdW-DF2": null, "RPBE": 3.1}}]}, {"of": "From the path's start over the saddle. The molecule can desorb instead, so this doesn't rank gases by how readily they react.", "rates": [{"celsius": 25, "log10_per_second": {"r²SCAN+rVV10": 9.5, "rev-vdW-DF2": null, "RPBE": null}}, {"celsius": 250, "log10_per_second": {"r²SCAN+rVV10": 11.4, "rev-vdW-DF2": null, "RPBE": null}}]}, {"of": "Backwards from the path's end over the saddle.", "rates": [{"celsius": 25, "log10_per_second": {"r²SCAN+rVV10": -69.7, "rev-vdW-DF2": -70.8, "RPBE": -65.5}, "spread_in_decades": 1.1}, {"celsius": 250, "log10_per_second": {"r²SCAN+rVV10": -34.6, "rev-vdW-DF2": -35.2, "RPBE": -32.2}, "spread_in_decades": 0.6}, {"celsius": 600, "log10_per_second": {"r²SCAN+rVV10": -15.9, "rev-vdW-DF2": -16.3, "RPBE": -14.5}, "spread_in_decades": 0.4}]}]}, "states": {"about": "All of these are r²SCAN+rVV10's, unless a key names another method. An atom's number is its place in the cell, and a bonded neighbour is any atom within about 1.3 times the sum of the covalent radii, which at a saddle can be a mere contact. Energies count from the surface before the step, with any arriving gas far away. An imaginary wavenumber is from DFT's curvature along a direction that the optimiser's model gave, so its size is a lower limit. Bader's charges are left out where their basins were doubtful, and on a slab with covalent bonds between like atoms, where their signs can mislead. Löwdin's are on another scale, and are too positive by the electrons that their orbitals miss, as their mean shows. Where a molecule has no bound empty level, its LUMO is a state of its box. The dipole is the whole cell's, and is positive where its positive end is on top.", "in_order": [{"state": "the surface before the step", "is": "a minimum", "bonded_neighbours_Å": {"Al49": "9 Al at 2.82 to 2.83"}, "loewdin_charges_e": {"Al49": 0.05, "mean of all atoms": 0.05}, "work_function_eV": 4.14, "dipole_e_Å": 0.0}, {"state": "the arriving gas", "is": "a molecule of SF₆", "lengths_Å": {"F66–S65": 1.57}, "bonded_neighbours_Å": {"S65": "F67 1.57, F71 1.57, F69 1.57, F70 1.57, F66 1.57, F68 1.57", "F66": "S65 1.57"}, "bader_charges_e": {"S65": 4.15, "F66": -0.69}, "loewdin_charges_e": {"S65": 2.79, "F66": -0.37, "mean of all atoms": 0.08}, "homo_lumo_gap_eV": {"r²SCAN+rVV10": 8.23}}, {"state": "the path's start", "is": "a minimum", "energy_eV": -0.19, "lengths_Å": {"F66–S65": 1.58, "Al49–F66": 3.44}, "bonded_neighbours_Å": {"Al49": "9 Al at 2.81 to 2.82", "S65": "F71 1.57, F68 1.57, F67 1.57, F70 1.58, F69 1.58, F66 1.58", "F66": "S65 1.58"}, "loewdin_charges_e": {"Al49": 0.05, "S65": 2.78, "F66": -0.36, "mean of all atoms": 0.06}, "work_function_eV": 4.1, "dipole_e_Å": 0.03}, {"state": "the saddle", "is": "a saddle", "energy_eV": 0.12, "lengths_Å": {"F66–S65": 1.77, "Al49–F66": 2.23}, "imaginary_wavenumber_per_cm": 403, "bonded_neighbours_Å": {"Al49": "F66 2.23, 9 Al at 2.83 to 2.91", "S65": "F71 1.57, F68 1.60, F67 1.60, F70 1.61, F69 1.62, F66 1.77", "F66": "S65 1.77, Al49 2.23"}, "loewdin_charges_e": {"Al49": 0.18, "S65": 2.56, "F66": -0.4, "mean of all atoms": 0.06}, "work_function_eV": 4.4, "dipole_e_Å": -0.17}, {"state": "the path's end", "is": "a minimum", "energy_eV": -4.69, "lengths_Å": {"F66–S65": 2.29, "Al49–F66": 1.77}, "bonded_neighbours_Å": {"Al49": "F66 1.77, 9 Al at 2.81 to 3.02", "S65": "F67 1.56, F68 1.56, F71 1.56", "F66": "Al49 1.77"}, "loewdin_charges_e": {"Al49": 0.39, "S65": 1.96, "F66": -0.53, "mean of all atoms": 0.05}, "work_function_eV": 3.93, "dipole_e_Å": 0.1, "other_bonds_since_the_reactants": "Al52–F70 and Al64–F69 formed, and S65–F69 and S65–F70 parted"}]}, "structures": {"about": "Positions in Å of the reacting groups and the atoms that hold them, with the vacuum along +z. The minima and saddles are r²SCAN+rVV10's. The slab is periodic in its plane, so two bonded atoms may be printed a cell apart.", "the path's start": "Al49 0.00 6.51 12.87; Al52 1.41 4.07 12.90; Al64 -1.41 4.07 12.90; S65 -0.02 6.07 17.29; F66 -0.04 7.24 16.23; F67 -1.18 6.78 18.09; F68 1.04 6.86 18.14; F69 -1.09 5.28 16.44; F70 1.14 5.37 16.49; F71 0.00 4.91 18.35", "the saddle": "Al49 0.00 6.51 13.01; Al52 1.41 4.07 12.88; Al64 -1.41 4.07 12.87; S65 -0.04 5.77 16.78; F66 -0.05 6.61 15.23; F67 -1.24 6.71 17.27; F68 1.02 6.84 17.32; F69 -1.11 4.72 16.18; F70 1.17 4.85 16.23; F71 -0.03 5.01 18.16", "the path's end": "Al49 0.00 6.59 13.18; Al52 1.47 4.03 13.18; Al64 -1.47 4.03 13.18; S65 0.00 4.88 16.26; F66 0.00 6.76 14.93; F67 -1.14 5.55 17.09; F68 1.15 5.55 17.09; F69 -1.62 3.95 14.93; F70 1.62 3.95 14.93; F71 0.00 3.56 17.09"}, "notes_on_the_results": {"doubts": ["By the path's end, S65–F69 and S65–F70 parted too. The search didn't ask for that, and the energies include it.", "The single point of the saddle has a force of 0.14 eV/Å, where the run that made its structure had 0.02."]}, "run_times": ["search for the step's paths with the learned potential PET-MAD and D3(BJ) (71 atoms): 2,758 s on 16 vCPUs (AMD EPYC).", "starts for a second search with the learned potential PET-MAD and D3(BJ) (71 atoms): 264 s on 8 vCPUs (AMD EPYC).", "searches for saddles and their ends with a learned potential, and not DFT (71 atoms): 75 s on one shared H100.", "single points on a second search's paths with the learned potential PET-MAD and D3(BJ) (71 atoms): 60 s on 4 vCPUs (AMD EPYC).", "r²SCAN+rVV10 relaxation, with the learned potential PET-MAD choosing the steps, 12 runs (64 to 71 atoms): 110 to 1,420 s each on 16 vCPUs (AMD EPYC 9755, Intel Xeon, Intel Xeon 6975P-C).", "r²SCAN+rVV10 single point, with a search for lower electronic states, 15 runs (64 to 71 atoms): 128 to 508 s each on 16 vCPUs (AMD EPYC, AMD EPYC 9755, Intel Xeon, Intel Xeon 6975P-C, Intel Xeon Platinum 8488C).", "r²SCAN+rVV10 relaxation of a molecule in the DFT code, with the learned potential PET-MAD choosing the steps (7 atoms): 19 s on 8 vCPUs (AMD EPYC).", "r²SCAN+rVV10 single point of a molecule in the DFT code, with a search for lower electronic states (7 atoms): 17 s on 8 vCPUs (AMD EPYC).", "r²SCAN+rVV10 search for saddles and their ends in the DFT code, with the learned potential PET-MAD choosing the steps (71 atoms): 3,395 s on 16 vCPUs (AMD EPYC).", "rev-vdW-DF2 single point, with a search for lower electronic states, 2 runs (64 to 71 atoms): 80 to 219 s each on 16 vCPUs (AMD EPYC, AMD EPYC 9755).", "RPBE single point, with a search for lower electronic states, 2 runs (64 to 71 atoms): 116 to 143 s each on 16 vCPUs (Intel Xeon, Intel Xeon 6975P-C).", "rev-vdW-DF2 single point of a molecule in the DFT code, with a search for lower electronic states (7 atoms): 13 s on 8 vCPUs (AMD EPYC).", "RPBE single point of a molecule in the DFT code, with a search for lower electronic states (7 atoms): 8 s on 8 vCPUs (AMD EPYC).", "rev-vdW-DF2 single points on 3 structures in the DFT code, with a search for lower electronic states (71 atoms): 1,016 s on 16 vCPUs (Intel Xeon).", "RPBE single points on 3 structures in the DFT code, with a search for lower electronic states (71 atoms): 583 s on 16 vCPUs (Intel Xeon).", "r²SCAN+rVV10 force constants by finite differences in the DFT code, 4 runs (64 to 71 atoms): 129 to 1,848 s each on 16 vCPUs (AMD EPYC, Intel Xeon).", "r²SCAN+rVV10 force constants by finite differences in the DFT code (7 atoms): 94 s on 8 vCPUs (AMD EPYC)."]}